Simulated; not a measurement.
{"formula": "YbNiIn4", "space_group": "Cmcm", "property": "electric field gradients and quadrupole couplings", "method": {"name": "r²SCAN", "program": "our DFT code", "known_error": "In our tests on 74 crystals, 83 quadrupole couplings of various elements lay typically 10% from the measured ones, and within 25% four times in five, though small ones can be far off."}, "notes": ["The gradients are for atoms at rest. Vzz is the tensor's principal value of largest size. A coupling is the size of eQVzz/h, for the isotope's tabulated quadrupole moment Q (Stone, IAEA, INDC(NDS)-0833, 2021). A site's number counts its element's sites in the structure's order.", "Spin–orbit coupling is left out, which can move the gradients at and beside Yb and In. In our tests it moved some heavy elements' by next to nothing, and Bi's in Bi₂Se₃ by over half.", "The gradient at Ni is less sure than the known error says. In our repeats of gradients over 0.3 × 10²¹ V/m² that passed our other checks, our DFT code's and VASP's sizes differed by over a quarter at 17 of 48 sites of Ni and 12 of 44 of Ir, against 4% of all others.", "The remaining notes are on the crystal's structure and ground state.", "r²SCAN binds trivalent Yb too weakly, by about 0.6 eV for each Yb atom beyond its usual error, and divalent YbCl₂ by 0.4, in our tests against measurement. It also puts Yb's filled 4f levels too high, which narrows the gap of a compound of divalent Yb or closes it."], "caution": "Some of these results are doubtful; see the notes after them.", "structure": {"cell": {"a": 4.386, "b": 16.55, "c": 7.24}, "sites": [["Yb", "4c", 0, 0.3759, 0.25], ["Ni", "4c", 0, 0.7263, 0.25], ["In", "4a", 0, 0, 0], ["In", "4c", 0, 0.5719, 0.25], ["In", "8f", 0, 0.1873, 0.0471]], "relaxed_in": "r²SCAN", "starting_structure": "a measured one from the Crystallography Open Database"}, "values": {"sites": {"Yb": {"Vzz_1e21_V_per_m2": null}, "Ni": {"Vzz_1e21_V_per_m2": -1.12, "asymmetry": 0.72, "isotope": "61Ni", "quadrupole_coupling_size_MHz": 4.4, "highest_NQR_line_MHz": 2.38}, "In1": {"Vzz_1e21_V_per_m2": 7.0, "asymmetry": 0.85, "Vzz_axis": "at 49° to its shortest bond (to In)", "isotope": "115In", "quadrupole_coupling_size_MHz": 131, "highest_NQR_line_MHz": 20.5}, "In2": {"Vzz_1e21_V_per_m2": -15.7, "asymmetry": 0.0, "Vzz_axis": "along b (towards a neighbouring Ni)", "isotope": "115In", "quadrupole_coupling_size_MHz": 293, "highest_NQR_line_MHz": 48.9}, "In3": {"Vzz_1e21_V_per_m2": 8.59, "asymmetry": 0.89, "Vzz_axis": "at 52° to its shortest bond (to Ni)", "isotope": "115In", "quadrupole_coupling_size_MHz": 160, "highest_NQR_line_MHz": 24.9}}}, "ground_state": {"method": "r²SCAN", "program": "our DFT code", "energy_above_hull_meV_per_atom": 4, "magnetic_order": "none"}, "notes_on_the_results": {"notes": ["In 10²¹ V/m², Vzz comes out as +9.73 (asymmetry 0.04) at Yb. That isn't given as a value, since the f shell may be partly filled, and this calculation can't be relied on for which of its orbitals are filled.", "By Löwdin's projections, In1's p orbital along the axis of Vzz holds 0.58 electrons, and the two across it 0.69 each on average; In2's p orbital along the axis of Vzz holds 0.80 electrons, and the two across it 0.60 each on average; In3's p orbital along the axis of Vzz holds 0.66 electrons, and the two across it 0.77 each on average. These counts move charge from anions to cations, so they compare only between sites with like neighbours, and to about 0.03 electron. In our tests an imbalance of under 0.2 electron followed the gradient poorly.", "At Ni, a coarser mesh of k-points may change the gradient by up to a quarter, or by 0.04 × 10²¹ V/m² where it is small.", "Where the asymmetry is near 1, Vzz's sign and axis say little.", "The remaining notes are on the crystal's structure and ground state.", "Spin–orbit coupling takes the ground state's density of states at the Fermi level from 0.46 to 0.82 per eV per atom. So large a change may come from a sharp peak, and is then unreliable."]}, "run_times": {"this_property": ["Our DFT code, r²SCAN single point with electric field gradients, 2 runs (12 atoms): 23 s (360 k-points) and 36 s (756 k-points) on 16 vCPUs (AMD EPYC).", "Our DFT code, r²SCAN single point (12 atoms, 360 k-points): 26 s on 16 vCPUs (AMD EPYC).", "Together these used 23 vCPU-minutes."]}}